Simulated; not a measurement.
{"formula": "LiBi2RuO6", "space_group": "P2_1/c", "property": "refractive index and optical absorption", "method": {"name": "r²SCAN by independent particles, moved to HSE06's gap, without excitons, local fields, phonons or spin–orbit coupling", "program": "dft", "known_error": "We have no test on magnets, and in our tests on 54 other crystals with direct gaps over 1.2 eV, it missed the refractive index measured below the gap by 3% on average."}, "notes": ["Spin–orbit coupling, which is left out, may change the gap and this spectrum.", "The onsets share the error of HSE06's gap. In our one test on a magnet of a 4d or 5d metal HSE06's gap was about 2 eV wider than the measured one, and in 44 magnetic insulators of 3d metals it missed by 0.7 eV on average.", "Coordinates of k are in the reciprocal axes of the conventional cell.", "The remaining notes are on the crystal's structure and ground state.", "With spin–orbit coupling a gap in r²SCAN is usually too narrow, so it needn't be nearer the real one than the gap without.", "The magnetic orders were compared without spin–orbit coupling, which is strong on Ru, and can change which is lowest.", "r²SCAN can choose the wrong magnetic order, or give one to a crystal that really has none."], "caution": "Some of these results are doubtful; see the notes after them.", "structure": {"cell": {"a": 5.414, "b": 5.851, "c": 9.384, "beta": 124.8}, "sites": [["Li", "2a", 0, 0, 0], ["Bi", "4e", 0.2338, 0.0633, 0.7413], ["Ru", "2d", 0.5, 0, 0.5], ["O", "4e", 0.154, 0.1714, 0.4613], ["O", "4e", 0.2666, 0.7192, 0.4404], ["O", "4e", 0.3648, 0.0423, 0.258]], "relaxed_in": "r²SCAN", "starting_structure": "a guess, made by putting other elements into another crystal's structure, and relaxing or resizing it with learned potentials"}, "values": {"refractive_index_at_long_wavelengths": 2.92, "electronic_permittivity": 8.53, "refractive_index_at_589_nm": 3.92, "refractive_index_at_589_nm_by_polarisation": {"at 15° from a": 3.64, "along b": 3.87, "at 20° from c": 4.23}, "birefringence_at_long_wavelengths": 0.117, "birefringence_at_589_nm": 0.594, "abbe_number": null, "onset_of_direct_absorption_at_1_per_μm_eV": 1.59, "onset_above_band_gap_eV": 0.09, "onset_of_direct_absorption_at_10_per_μm_eV": 1.86, "direct_absorption_at_589_nm_per_μm": 28, "efficiency_of_an_ideal_solar_cell_0.5_μm_thick_by_direct_absorption_percent": 28.1}, "ground_state": {"method": "r²SCAN", "program": "dft", "energy_above_hull_meV_per_atom": 9, "magnetic_order": "antiferromagnetic"}, "notes_on_the_results": {"notes": ["Every transition is moved up by 0.83 eV, which makes the least direct gap 1.57 eV, as in HSE06. The band gap in HSE06 is 1.50 eV, and without phonons nothing is absorbed between the two.", "The transition across r²SCAN's least direct gap, at the zone-boundary point k = (0, 0.5, 0), is weak: its Kane energy 2|p|²/m is 0.16 eV, as a mean over polarisations. No transition at that point up to 3.0 eV higher has a mean Kane energy of 1 eV.", "Some polarisation reaches 1 per μm at 1.57 eV, and at 1.74 eV all of them do, a spread of 0.17 eV. The first polarisation lies at 4° from c and the last at 50° from a, 78° apart.", "Up to 9 eV, the mean ε₂, smoothed by 0.1 eV, has peaks of 9.9 at 2.2 eV, 4.2 at 4.1 eV and 9.3 at 7.2 eV.", "Light of 589 nm lies above the direct gap, so the index there is the real part of a complex one, which we haven't tested and which can change fast with the wavelength. The mean index doesn't rise from 656 nm to 486, where it is 3.90 and 2.36, so it has no Abbe number.", "Sunlight (AM1.5G) offers 28.8 mA/cm² above the band gap of 1.50 eV, of which a film 500 nm thick on a mirror, with no reflection at its front, absorbs 25.3 by direct transitions. With only the radiative loss of a perfect absorber with that gap, a film's efficiency would be 28.1%. That is as uncertain as the absorption near the edge.", "The shift exceeds the gap that it corrects, so the strength of the absorption near the edge is uncertain. Where that absorption is strong, the index is uncertain too, even at long wavelengths. In a magnet one shift for all transitions is crude, and those within an ion's own shell, which colour many such crystals, are missing. With Bi, spin–orbit coupling could lower the edge by anything from almost nothing to about 1.2 eV, and no value from this spectrum is corrected for that. If p, d or f levels of Bi form a band edge, spin–orbit coupling mixes them, which can brighten a weak or forbidden transition, though not one that parity forbids, and can shrink the spread between polarisations.", "The remaining notes are on the crystal's structure and ground state.", "Without a U, the gap in r²SCAN of a compound with moments on an open d shell can be several times too narrow."]}, "run_times": {"this_property": ["HSE06 single point with band energies (20 atoms, 36 k-points, bands at 8 k-points, spin-polarised): 85 s on 16 vCPUs (Intel Xeon).", "r²SCAN single point with independent-particle optics (20 atoms, 160 k-points, 80-point k-mesh for the optics, 151 bands, k·p interpolation between the k-points, spin-polarised): 42 s on 16 vCPUs (AMD EPYC).", "r²SCAN single point with independent-particle optics (20 atoms, 160 k-points, 1 k-point for the optics, 36 empty bands, spin-polarised): 80 s on 16 vCPUs (Intel Xeon).", "Together these used 55 vCPU-minutes."]}}